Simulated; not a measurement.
{"formula": "K3Na2InO4", "space_group": "P2_1/c", "property": "electric field gradients and quadrupole couplings", "method": {"name": "r²SCAN", "program": "dft", "known_error": "In our tests on 74 crystals, 83 quadrupole couplings of various elements lay typically 10% from the measured ones, and within 25% four times in five, though small ones can be far off."}, "notes": ["The gradients are for atoms at rest. Vzz is the tensor's principal value of largest size. A coupling is the size of eQVzz/h, for the isotope's tabulated quadrupole moment Q (Stone, IAEA, INDC(NDS)-0833, 2021). A site's number counts its element's sites in the structure's order.", "Spin–orbit coupling is left out, which can move the gradients at and beside In. In our tests it moved some heavy elements' by next to nothing, and Bi's in Bi₂Se₃ by over half.", "The remaining notes are on the crystal's structure and ground state.", "The gap in r²SCAN is typically 20 to 30% too narrow, by our tests."], "caution": "Some of these results are doubtful; see the notes after them.", "structure": {"cell": {"a": 7.277, "b": 9.657, "c": 12.321, "beta": 125.39}, "sites": [["K", "4e", 0.0448, 0.2349, 0.1571], ["K", "4e", 0.2735, 0.0094, 0.5115], ["K", "4e", 0.4503, 0.6742, 0.6174], ["Na", "4e", 0.189, 0.5736, 0.7259], ["Na", "4e", 0.2471, 0.162, 0.9919], ["In", "4e", 0.2948, 0.6284, 0.2709], ["O", "4e", 0.0721, 0.7148, 0.0838], ["O", "4e", 0.1481, 0.0303, 0.8076], ["O", "4e", 0.4013, 0.7116, 0.9109], ["O", "4e", 0.4103, 0.0777, 0.2114]], "relaxed_in": "r²SCAN", "starting_structure": "a calculated one from the Materials Project"}, "values": {"sites": {"K1": {"Vzz_1e21_V_per_m2": -2.17, "asymmetry": 0.4, "isotope": "39K", "quadrupole_coupling_size_MHz": 3.17, "highest_NQR_line_MHz": 1.63}, "K2": {"Vzz_1e21_V_per_m2": 1.97, "asymmetry": 0.3, "isotope": "39K", "quadrupole_coupling_size_MHz": 2.87, "highest_NQR_line_MHz": 1.45}, "K3": {"Vzz_1e21_V_per_m2": 3.67, "asymmetry": 0.37, "isotope": "39K", "quadrupole_coupling_size_MHz": 5.35, "highest_NQR_line_MHz": 2.74}, "Na1": {"Vzz_1e21_V_per_m2": 1.64, "asymmetry": 0.79, "isotope": "23Na", "quadrupole_coupling_size_MHz": 4.12, "highest_NQR_line_MHz": 2.26}, "Na2": {"Vzz_1e21_V_per_m2": 1.27, "asymmetry": 0.69, "isotope": "23Na", "quadrupole_coupling_size_MHz": 3.18, "highest_NQR_line_MHz": 1.71}, "In": {"Vzz_1e21_V_per_m2": 3.76, "asymmetry": 0.97, "Vzz_axis": "at 83° to its shortest bond (to O)", "isotope": "115In", "quadrupole_coupling_size_MHz": 70.1, "highest_NQR_line_MHz": 10.7}, "O1": {"Vzz_1e21_V_per_m2": 5.96, "asymmetry": 0.26, "isotope": "17O", "quadrupole_coupling_size_MHz": 3.69, "highest_NQR_line_MHz": 1.09}, "O2": {"Vzz_1e21_V_per_m2": 6.04, "asymmetry": 0.1, "isotope": "17O", "quadrupole_coupling_size_MHz": 3.74, "highest_NQR_line_MHz": 1.12}, "O3": {"Vzz_1e21_V_per_m2": 6.74, "asymmetry": 0.2, "isotope": "17O", "quadrupole_coupling_size_MHz": 4.17, "highest_NQR_line_MHz": 1.24}, "O4": {"Vzz_1e21_V_per_m2": 6.42, "asymmetry": 0.2, "isotope": "17O", "quadrupole_coupling_size_MHz": 3.98, "highest_NQR_line_MHz": 1.18}}}, "ground_state": {"method": "r²SCAN", "program": "dft", "energy_above_hull_meV_per_atom": 0, "magnetic_order": "none"}, "notes_on_the_results": {"notes": ["By Löwdin's projections, In's p orbital along the axis of Vzz holds 0.48 electrons, and the two across it 0.47 each on average. These counts move charge from anions to cations, so they compare only between sites with like neighbours, and to about 0.03 electron. In our tests an imbalance of under 0.2 electron followed the gradient poorly.", "Where the asymmetry is near 1, Vzz's sign and axis say little."]}, "run_times": {"this_property": ["r²SCAN single point with electric field gradients (40 atoms, 54 k-points): 26 s on 16 vCPUs (AMD EPYC).", "r²SCAN single point (40 atoms, 54 k-points): 30 s on 16 vCPUs (AMD EPYC).", "Together these used 15 vCPU-minutes."]}}